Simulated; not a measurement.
{"formula": "NbCoB", "space_group": "P2_1/m", "property": "Bader charges", "method": {"name": "r²SCAN, with Bader's analysis of the density", "program": "our DFT code", "known_error": "In our tests on over 100 crystals, our DFT code's and VASP's mean charges of an element differed by 0.01 e in the median, and by about 0.3 e at most, in perchlorates, where our DFT code's match a calculation with all the electrons."}, "notes": ["Sites are numbered by element in the order of the structure's list, and are given only where an element's atoms differ by 0.05 e or more.", "A Bader charge is not an oxidation state: in a salt it's usually smaller, and in an alloy it also counts how the atoms share the space.", "Our own script averages the atoms' charges, and gives any maximum of the density on a bond between two like atoms of a non-metal or metalloid to those atoms.", "Electrons between the atoms, as in an electride, count as an atom's unless the density has a maximum there.", "The remaining notes are on the crystal's structure and ground state.", "r²SCAN puts the magnetic metals Cr, Fe and Co too low in energy beside many of their compounds, so one that has been made can seem unstable, most of all where that element is among its competing phases.", "r²SCAN can give a metal moments that are too large, or that the real one lacks, and can choose the wrong order."], "caution": "The crystal's structure or ground state is in some doubt; see the notes after the results.", "values": {"mean_charges_e": {"Nb": 1.35, "Co": -0.27, "B": -1.08}, "charges_of_unlike_sites_e": {"Nb1": 1.32, "Nb2": 1.33, "Nb3": 1.4, "Co1": -0.27, "Co2": -0.22, "Co3": -0.31, "B1": -1.06, "B2": -0.94, "B3": -1.25}, "mean_basin_volumes_Å3": {"Nb": 12.0, "Co": 10.8, "B": 9.9}}, "structure": {"cell": {"a": 5.936, "b": 3.245, "c": 10.21, "beta": 90.63}, "sites": [["Nb", "2e", 0.0317, 0.25, 0.1197], ["Nb", "2e", 0.1547, 0.25, 0.4183], ["Nb", "2e", 0.5312, 0.25, 0.21], ["Co", "2e", 0.1406, 0.25, 0.701], ["Co", "2e", 0.501, 0.25, 0.59], ["Co", "2e", 0.6442, 0.25, 0.9605], ["B", "2e", 0.2658, 0.25, 0.9218], ["B", "2e", 0.7338, 0.25, 0.4189], ["B", "2e", 0.7629, 0.25, 0.7512]], "relaxed_in": "r²SCAN", "starting_structure": "a calculated one from the Alexandria database"}, "ground_state": {"method": "r²SCAN", "program": "our DFT code", "energy_above_hull_meV_per_atom": 30, "magnetic_order": "antiferromagnetic"}, "notes_on_the_results": {"notes": ["The remaining notes are on the crystal's structure and ground state.", "Another structure of this formula, one built by analogy with a form of NbFeB, in space group P-62m, lies 21 meV per atom below the crystal.", "In its magnetic order, a distortion shifts atoms by up to 0.01 Å, which is averaged out in the structure that is given."]}, "run_times": {"this_property": ["Our DFT code, r²SCAN single point with Bader charges (36 atoms, 224 k-points, spin-polarised): 2.9 min on 16 vCPUs (AMD EPYC)."]}}